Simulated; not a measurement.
{"subject": "Diffusion of one Ru adatom on bare α-Al₂O₃(0001)", "series": ["Adatoms on bare α-Al₂O₃(0001), in which the adatom changes", "Ru adatoms on bare faces of compounds and semiconductors, in which the substrate changes"], "substrate": "The cell has Al₅₆O₈₄ and one adatom, in 12.58 × 12.58 Å at 120°, and is 22.3 Å high. The slab was cut from the bulk crystal, with 4 Al–O₃–Al layers, of which the lowest is held. Its back is bare. Its lattice constants are r²SCAN+rVV10's. The clean slab was relaxed in each semilocal method, also from one random shake, which found nothing lower by over 0.02 eV.", "method": {"r²SCAN+rVV10": "Plane-wave PAW in the DFT code, with a cutoff of 570 eV (the middle of a smooth one), 2 × 2 k-points centred on Γ, Gaussian smearing of 0.01 eV extrapolated to zero, and a dipole correction. Spin is collinear, with a free moment. Each site and saddle is converged to 0.03 eV/Å on DFT's own forces, and each saddle's DFT curvature along its path is negative or nearly zero, unless a doubt says otherwise. Forces had an SCF tolerance of 1e-6 eV an atom, which is looser than the default. Each energy had the default, and the program's search for lower electronic states.", "rev-vdW-DF2": "Converged in the same way in the same cell, with a cutoff of 510 eV. Its points began at r²SCAN+rVV10's, and it had no search of its own for other sites or paths.", "PBEsol": "Converged in the same way in the same cell, with a cutoff of 510 eV. Its points began at r²SCAN+rVV10's, and it had no search of its own for other sites or paths.", "HSE06+D3(BJ)": "Single points on r²SCAN+rVV10's structures, at 510 eV, with the search for lower electronic states. D3 has its published weights, under which its coefficients can jump along a path, so the barriers are HSE06's without it. Only each route's highest saddle was repeated.", "search": "The learned potential PET-MAD-S v1.6.0 and then PET-OMat-S v1.0.0, corrected to this case's 101 r²SCAN+rVV10 points, proposed the structures. From 11 unlike places it found 2 sites and traced 5 paths between sites. Exchange with the surface's atoms isn't covered. Every energy here is DFT's, but which sites a saddle joins, and the stability of each point in other directions, rest on that corrected potential. Routes that stop at a minimum beneath the surface weren't sought.", "left_out": "The energies have no zero-point or thermal part, and no spin–orbit coupling. The cell is neutral, and the surface has no defects but those named."}, "known_errors": ["Against 87 measured barriers on flat faces, mostly of metals, r²SCAN+rVV10's median error is 26% (0.08 eV), more often too high than too low, which misses our mark of 20%. Between cases that share an adatom or a substrate and differ by over 0.1 eV, it has the right order in 169 of 186 pairs, with a mean error of 47% of the mean difference. The measurements have errors too, and those of different laboratories sometimes differ severalfold. Only 9 of them aren't on metals (Ge(001), Si(001), TiO2(110), graphene), and there the median error is 31% (0.09 eV), or 26% in PBEsol.", "Against 26 measured adsorption energies of metal atoms, nearly all on metals, r²SCAN+rVV10's median error is 26% (0.53 eV; always guessing the measured median gives 15%), and it binds too strongly in 21. That misses our mark of 10%.", "A harder search from other starts, begun on another potential, was made for 19 random cases of this sort (4 slower ones, on the less symmetric faces above all, had not ended, and may do worse). It changed 1 of 18 barriers by over 0.03 eV (+0.12 eV), and 3 more had a value in only one of the searches. Rearranged structures are only met by chance, and it met one over 0.1 eV below the usual search's lowest in 4 of those cases. In one its lowest site was 0.1 eV (3%) lower.", "Thicker or wider slabs of this sort weren't tried with an adatom."], "meanings": "An adsorption energy is from the clean slab and the free atom, and is negative where the atom binds. A barrier for hopping is the highest saddle on the lowest route that was found from the adatom's lowest site to a copy of it, less that site's energy. A structure counts as rearranged, and not as a site, if an atom of the slab has left its place, or if the adatom lies over 2 Å below where it would touch the slab from above (by covalent radii).", "doubts": ["Some of these results are doubtful; see the notes after them."], "energies_eV": {"barrier for hopping, in the easiest direction": {"r²SCAN+rVV10": 0.406, "rev-vdW-DF2": 0.455, "PBEsol": 0.513, "HSE06": 0.27}, "adsorption energy": {"r²SCAN+rVV10": -1.844, "rev-vdW-DF2": -2.04, "PBEsol": -2.204, "HSE06+D3(BJ)": -1.633}}, "agreement_between_methods": ["The barrier for hopping spans 0.243 eV among these 4 methods, or 59% of their mean size.", "The adsorption energy spans 0.571 eV among these 4 methods, or 30% of their mean size.", "They agree on the sign of each energy that more than one of them gives."], "rates_per_second": {"about": "At 25, 100, 250 and 400 °C, for crossing one copy of that saddle from the site that its barrier counts from, by transition-state theory with no tunnelling or recrossing. Every method takes r²SCAN+rVV10's prefactors, which treat the adatom alone, on a held slab, as a quantum harmonic oscillator. The prefactors haven't been checked against measurements, and an error of 0.1 eV in a barrier changes a rate 49-fold at 25 °C and 5.6-fold at 400 °C.", "hopping, in the easiest direction": {"prefactor": "2.4e12, 2.4e12, 2.4e12, 2.4e12 (from vibrations of 2.1, 2.8 and 5.0 THz at the site, and 3.2 and 3.9 THz across the saddle)", "r²SCAN+rVV10": "3.4e5, 8.0e6, 3.0e8, 2.2e9", "rev-vdW-DF2": "5.0e4, 1.7e6, 1.0e8, 9.5e8", "PBEsol": "5.2e3, 2.9e5, 2.8e7, 3.5e8", "HSE06": "6.7e7, 5.5e8, 6.1e9, 2.3e10", "fastest_over_slowest": "1.3e4, 1.9e3, 2.2e2, 66"}}, "routes_in_r²SCAN+rVV10": {"barrier for hopping, in the easiest direction": "Routes of this height span the whole plane. On the corrected potential one of them has 3 moves, of 0.8, 2.1 and 2.3 Å, and advances by (-3.6, -3.1) Å."}, "sites_and_saddles_in_r²SCAN+rVV10": {"lowest site": {"nearest_neighbours_A": "1 O at 2.20, 1 O at 2.38, 1 Al at 2.57", "height_over_the_clean_slab's_outermost_atom_A": 1.66, "most_displaced_atom_of_the_slab": "Al, by 0.42 Å", "adatom's_Bader_charge_e": 0.02, "adatom's_Hirshfeld_moment_muB": 3.57, "cell's_moment_muB": 4.0, "highest_filled_and_lowest_empty_level_at_the_sampled_k_points_from_the_vacuum_eV": {"r²SCAN+rVV10": [-4.38, -3.46], "HSE06+D3(BJ)": [-4.41, -2.61]}, "atoms_around_the_adatom_A": "Ru 0.00 0.00 0.00; O -0.93 -0.52 -1.92; O 1.58 -0.10 -1.78; Al -0.66 -2.14 -1.24; O -0.02 1.89 -1.77; Al 0.20 0.43 -3.09; Al -1.59 2.53 -1.62; O 0.85 -2.73 -1.84; Al 2.92 0.96 -1.70; Al -2.49 -0.08 -2.71; O -2.86 1.44 -1.82; Al 1.98 -1.65 -2.67; O 2.63 2.62 -1.80; O -1.94 -3.17 -1.79; O -3.59 -1.17 -1.80; Al 1.11 3.04 -2.66; O 0.63 -1.14 -3.99"}, "saddle of the hop": {"energy_over_the_lowest_site_eV": 0.406, "nearest_neighbours_A": "1 O at 2.30, 1 Al at 2.49", "height_over_the_clean_slab's_outermost_atom_A": 1.87, "most_displaced_atom_of_the_slab": "Al, by 0.36 Å", "adatom's_Bader_charge_e": 0.0, "adatom's_Hirshfeld_moment_muB": 3.61, "cell's_moment_muB": 4.0, "highest_filled_and_lowest_empty_level_at_the_sampled_k_points_from_the_vacuum_eV": {"r²SCAN+rVV10": [-4.46, -3.52], "HSE06+D3(BJ)": [-4.46, -2.6]}, "adatom's_rough_share_of_the_motion_along_the_path": 0.93, "atoms_around_the_adatom_A": "Ru 0.00 0.00 0.00; O -1.21 0.03 -1.96; Al 1.72 -0.98 -1.50; O 1.41 0.65 -2.04; O 0.43 -2.00 -2.05; Al -0.08 1.11 -2.93; O -0.49 2.61 -2.00; Al -2.82 0.60 -1.97; Al -0.97 -1.50 -3.18; O -2.16 -2.40 -2.01; O 3.25 -1.55 -2.01; O 0.16 -0.33 -4.18"}, "other site 1": {"energy_over_the_lowest_site_eV": 0.322, "nearest_neighbours_A": "1 O at 2.25, 1 O at 2.53, 1 Al at 2.53, 1 O at 2.85, 1 Al at 2.98", "height_over_the_clean_slab's_outermost_atom_A": 1.8, "most_displaced_atom_of_the_slab": "Al, by 0.40 Å", "adatom's_Bader_charge_e": 0.0, "adatom's_Hirshfeld_moment_muB": 3.61, "cell's_moment_muB": 4.0, "highest_filled_and_lowest_empty_level_at_the_sampled_k_points_from_the_vacuum_eV": {"r²SCAN+rVV10": [-4.5, -3.54]}, "atoms_around_the_adatom_A": "Ru 0.00 0.00 0.00; O 1.03 0.00 -2.00; O -1.55 -0.62 -1.89; Al 1.31 -1.65 -1.40; O -0.84 1.94 -1.91; Al -0.47 0.45 -2.90; O 0.06 -2.68 -1.99; Al 0.43 3.06 -1.81; Al -3.16 -0.06 -1.81; O 1.99 2.45 -1.95; Al 2.23 0.97 -3.12; Al -1.34 -2.15 -3.09; O 2.85 -2.20 -1.94; O 3.60 0.43 -1.94"}}, "clean_surface": {"band_edges_on_a_Γ_centred_3x3_mesh_from_the_vacuum_eV": {"r²SCAN+rVV10": [-6.64, -1.28], "HSE06+D3(BJ)": [-7.36, -1.19]}, "the_same_at_the_k_points_of_the_adatom's_runs,_which_can_miss_the_edges": {"r²SCAN+rVV10": [-6.65, -1.28], "HSE06+D3(BJ)": [-7.36, -1.19]}}, "free_atom": {"moment_muB": {"r²SCAN+rVV10": 4.0, "rev-vdW-DF2": 4.0, "PBEsol": 4.0, "HSE06+D3(BJ)": 4.0}}, "notes_on_the_results": {"doubts": ["In HSE06+D3(BJ) the spin differs between a site and its saddle. The barrier assumes that it changes freely, and a crossing of the two states elsewhere on the path could lie higher.", "The methods give the adatom unlike spins at its lowest site, with 3.6 μB in r²SCAN+rVV10, 1.8 μB in rev-vdW-DF2, 1.8 μB in PBEsol and 3.6 μB in HSE06+D3(BJ)."]}, "run_times": ["r²SCAN+rVV10 relaxation of a clean slab (140 atoms): 122 s on 16 vCPUs (AMD EPYC).", "search for sites and paths on the learned potential PET-MAD-S v1.6.0 (141 atoms): 961 s on 8 vCPUs (AMD EPYC).", "r²SCAN+rVV10 single points that steer the search in the DFT code, 15 runs (141 atoms): 110 to 409 s each on 16 vCPUs (AMD EPYC).", "search for sites and paths on the learned potential PET-OMat-S v1.0.0, corrected to the DFT points so far, 10 runs (141 atoms): 158 to 2,231 s each on 8 vCPUs (AMD EPYC, Intel Xeon).", "r²SCAN+rVV10 points that settle a minimum, and its search for lower states, in the DFT code, 5 runs (141 atoms): 577 to 898 s each on 16 vCPUs (AMD EPYC).", "r²SCAN+rVV10 points that settle a saddle, and its search for lower states, in the DFT code, 5 runs (141 atoms): 472 to 3,714 s each on 16 vCPUs (AMD EPYC).", "r²SCAN+rVV10 single point of a clean slab, with the search for lower states, in the DFT code (140 atoms): 86 s on 16 vCPUs (AMD EPYC).", "r²SCAN+rVV10 states of a free atom in the DFT code (1 atoms): 60 s on 8 vCPUs (AMD EPYC).", "r²SCAN+rVV10 single point of a clean slab, for its band edges, in the DFT code (140 atoms): 7 s on one H200.", "r²SCAN+rVV10 single points for the adatom's vibrations in the DFT code, 2 runs (141 atoms): 516 to 614 s each on 16 vCPUs (AMD EPYC).", "rev-vdW-DF2 relaxation of a clean slab, 2 runs (140 atoms): 38 to 156 s each on 16 vCPUs (AMD EPYC).", "rev-vdW-DF2 single point of a clean slab, with the search for lower states, in the DFT code (140 atoms): 111 s on 16 vCPUs (AMD EPYC).", "rev-vdW-DF2 states of a free atom in the DFT code (1 atoms): 30 s on 8 vCPUs (AMD EPYC).", "rev-vdW-DF2 points that settle a minimum, and its search for lower states, in the DFT code (141 atoms): 626 s on 16 vCPUs (AMD EPYC).", "rev-vdW-DF2 points that settle a saddle, and its search for lower states, in the DFT code, 2 runs (141 atoms): 570 to 1,962 s each on 16 vCPUs (AMD EPYC).", "PBEsol relaxation of a clean slab, 2 runs (140 atoms): 20 to 128 s each on 16 vCPUs (AMD EPYC).", "PBEsol single point of a clean slab, with the search for lower states, in the DFT code (140 atoms): 84 s on 16 vCPUs (AMD EPYC).", "PBEsol states of a free atom in the DFT code (1 atoms): 14 s on 8 vCPUs (AMD EPYC).", "PBEsol points that settle a minimum, and its search for lower states, in the DFT code (141 atoms): 560 s on 16 vCPUs (AMD EPYC).", "PBEsol points that settle a saddle, and its search for lower states, in the DFT code, 2 runs (141 atoms): 509 to 556 s each on 16 vCPUs (AMD EPYC).", "HSE06+D3(BJ) single point of a clean slab, with the search for lower states, in the DFT code (140 atoms): 36 s on one H200.", "HSE06+D3(BJ) states of a free atom in the DFT code (1 atoms): 48 s on 8 vCPUs (AMD EPYC).", "HSE06+D3(BJ) single point of a clean slab, for its band edges, in the DFT code (140 atoms): 9 s on one H200.", "HSE06+D3(BJ) single points, with the search for lower states, in the DFT code (141 atoms): 225 s on one H100."]}